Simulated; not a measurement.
{"formula": "Sr(OH)I", "space_group": "Pnma", "property": "refractive index and optical absorption", "method": {"name": "r²SCAN by independent particles, moved to HSE06's gap, without excitons, local fields, phonons or spin–orbit coupling", "program": "dft", "known_error": "In our tests on 54 crystals with direct gaps over 1.2 eV, it missed the refractive index measured below the gap by 3% on average, while Abbe numbers were about a quarter too high, and absorption near the edge was often only half the measured."}, "notes": ["If p, d or f levels of I form a band edge, spin–orbit coupling mixes them, which can brighten a weak or forbidden transition, though not one that parity forbids, and can shrink the spread between polarisations.", "The remaining notes are on the crystal's structure and ground state.", "The gap in r²SCAN is typically 20 to 30% too narrow, by our tests.", "With spin–orbit coupling a gap in r²SCAN is usually too narrow, so it needn't be nearer the real one than the gap without."], "caution": "Some of these results are doubtful; see the notes after them.", "values": {"refractive_index_at_long_wavelengths": 1.87, "electronic_permittivity": 3.5, "refractive_index_at_589_nm": 1.92, "refractive_index_at_589_nm_by_polarisation": {"along a": 1.92, "along b": 1.94, "along c": 1.89}, "birefringence_at_long_wavelengths": 0.043, "birefringence_at_589_nm": 0.05, "abbe_number": 28, "onset_of_direct_absorption_at_1_per_μm_eV": 5.0, "onset_above_band_gap_eV": 0.13, "onset_of_direct_absorption_at_10_per_μm_eV": 5.63, "direct_absorption_at_589_nm_per_μm": 0, "efficiency_of_an_ideal_solar_cell_0.5_μm_thick_by_direct_absorption_percent": 0.0}, "structure": {"cell": {"a": 7.754, "b": 4.26, "c": 10.823}, "sites": [["Sr", "4c", 0.1779, 0.25, 0.0792], ["O", "4c", 0.3678, 0.25, 0.4692], ["H", "4c", 0.2834, 0.25, 0.4037], ["I", "4c", 0.4736, 0.25, 0.8203]], "relaxed_in": "r²SCAN", "starting_structure": "a calculated one from the Materials Project"}, "ground_state": {"method": "r²SCAN", "program": "dft", "energy_above_hull_meV_per_atom": 0, "magnetic_order": "none"}, "notes_on_the_results": {"notes": ["Every transition is moved up by 0.33 eV, which makes the least direct gap 4.87 eV, as in HSE06. That is also its band gap.", "The transition across r²SCAN's least direct gap, at Γ, is forbidden or nearly so: its Kane energy 2|p|²/m is under 0.01 eV. The first transition at that point whose mean Kane energy is 1 eV or more lies 0.07 eV higher.", "Some polarisation reaches 1 per μm at 4.95 eV, and at 5.28 eV all of them do, a spread of 0.33 eV. By axis, it is first reached at 5.06 eV along a, 4.95 eV along b and 5.28 eV along c.", "Up to 12 eV, the mean ε₂, smoothed, has a peak of 9.7 at 7.1 eV.", "Spin–orbit coupling, which is left out, narrows the least direct gap by 0.15 eV, and may move the onsets by as much.", "The onsets share the error of HSE06's gap. In our tests on crystals other than halides to which it gave 4 to 6 eV, HSE06 missed 14 measured band gaps by 0.4 eV on average, nearly always too narrow, and 28 edges of absorption by as much, either way."]}, "run_times": {"this_property": ["HSE06 single point with band energies (16 atoms, 20 k-points, bands at 5 k-points): 14 s on 16 vCPUs (AMD EPYC).", "r²SCAN single point with independent-particle optics, 2 runs (16 atoms, 48 k-points): 22 s (1 k-point for the optics, 59 empty bands) and 13 min (87 empty bands) on 4 vCPUs (AMD EPYC).", "Together these used 57 vCPU-minutes."]}}